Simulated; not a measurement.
{"formula": "Ca2NiZn2", "space_group": "C2/m", "property": "optical response and colour of a metal", "method": {"name": "r²SCAN", "program": "dft", "known_error": "In our tests on 21 metals, its reflectance near 633 nm missed the measured one by 4 percentage points in the median, but by 19 to 28 in copper, TiN and AuAl₂, and in an earlier test by 38 in VN."}, "notes": ["The spectrum is that of independent particles, without local fields or spin–orbit coupling. The free electrons' damping isn't calculated, but taken as 0.1 eV. The transitions between bands are smeared by 0.1 eV, and their lifetimes, which would smooth peaks and dips, are left out.", "A reflectance is a flat surface's at normal incidence, and the colour is that of its mirror reflection in daylight. They and ε are means over polarisations. The film is free-standing and has that mean ε, and the sunlight is AM1.5G. The sphere is far smaller than the wavelength, and a value for a range is a mean over photon energy.", "The lowest plasmon is taken as the first energy at which ε₁ rises through zero with an ε₂ under 2, or under 5 if that zero is sharp. The strongest peak of energy loss can lie far higher. Over 8 eV ε₁ often grazes zero, so the plasmon can be many eV wide, and another zero could have counted. Its energy hasn't been tested against measurement."], "values": {"unscreened_plasma_energy_of_free_electrons_eV": 3.67, "least_unscreened_plasma_energy_over_polarisations_eV": 2.86, "polarisation_of_plasmon_and_onset": "in the direction in which the crystal conducts best", "lowest_plasmon_eV": 11.22, "interband_onset_eV": null, "reflectance_percent": {"450 nm": 62, "550 nm": 61, "633 nm": 62, "650 nm": 62}, "permittivity_at_633_nm": {"ε1": -7.9, "ε2": 13}, "interband_ε2": {"0.5 eV": 77, "0.75 eV": 48, "1 eV": 33, "1.25 eV": 23, "1.5 eV": 18, "2 eV": 13, "3 eV": 5.8, "5 eV": 2.6}, "plasmonic_quality_−ε1/ε2_at_633_nm": 0.6, "colour_CIELAB": {"L*": 83, "a*": 0, "b*": -1, "C*": 1}, "sunlight_absorbed_by_an_opaque_piece_percent": 33, "daylight_through_a_10_nm_film_percent": 32, "width_of_hyperbolic_range_eV": 0.0, "absorption_of_a_small_sphere_in_water_um2_per_um3": {"400 to 700 nm": 24, "700 to 1350 nm": 5.6}, "mean_interband_ε2_from_800_to_2500_nm": 36}, "structure": {"cell": {"a": 10.733, "b": 4.097, "c": 10.767, "beta": 113.84}, "sites": [["Ca", "4i", 0.005, 0, 0.1628], ["Ca", "4i", 0.1984, 0, 0.6225], ["Ni", "4i", 0.3002, 0, 0.1706], ["Zn", "4i", 0.3082, 0, 0.9443], ["Zn", "4i", 0.4949, 0, 0.6177]], "relaxed_in": "r²SCAN", "starting_structure": "a calculated one from the Alexandria database"}, "ground_state": {"method": "r²SCAN", "program": "dft", "energy_above_hull_meV_per_atom": 11, "magnetic_order": "none"}, "notes_on_the_results": {"notes": ["The free electrons' plasma energy is 3.67 eV (4.3 along b, 3.7 nearly perpendicular to the ab plane and 2.9 at 7° from a). The plasmon is given for light polarised in the direction in which the crystal conducts best. That polarisation's ε₁ first rises through zero at 4.94 eV, but with an ε₂ of 2.6 that is too damped to count as a plasmon. With such a loss a zero counts only if its width is under a fifth of its energy, and this one's width is 2.21 eV. The lowest zero that is sharp, or has little loss, is the plasmon at 11.22 eV.", "For light polarised in the direction in which the crystal conducts best, the ε₂ of the transitions between bands is already over 1 at 0.3 eV, the lowest energy that is looked at, so no onset is given. A clear window, in which it stays under 1 just above the plasmon, is looked for only where the plasmon lies under 5 eV.", "At 633 nm, by axis, ε is −13 + 14i at 39° from c, −9.1 + 12i along b and −1.3 + 14i at 15° from a. Depending on the polarisation, the reflectance runs from 50 to 71%, a contrast of 21 points.", "Between 0.5 and 5 eV, a small sphere of it in water absorbs with its most prominent peak at 4.04 eV, where its cross-section for each volume is 113 μm² per μm³ and ε is −2.6 + 3.0i for the polarisation that absorbs most. The sphere's plasmon needs ε₁ near −3.5 and a small ε₂.", "From 6.02 eV to 6.49 eV, ε₁ is negative for one polarisation and positive for another, and that is the widest of several such stretches. But to count as hyperbolic it has to be larger in size than ε₂ in both, and no such range is 0.05 eV wide. Within that stretch it comes nearest at 6.28 eV, where ε is −0.33 + 2.6i at 15° from c and 0.19 + 2.9i along b."]}, "run_times": {"this_property": ["r²SCAN single point with independent-particle optics (10 atoms, 288 k-points, 144-point k-mesh for the optics, 156 bands, k·p interpolation between the k-points): 48 s on 16 vCPUs (AMD EPYC)."]}}